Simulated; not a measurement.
{"formula": "Sr2MnSi2O7", "space_group": "P-42_1m", "property": "thermal expansion", "method": {"name": "the quasi-harmonic approximation to first order (Grüneisen's relation), by finite displacements in r²SCAN+U", "program": "The DFT code for the forces and stresses, with our own scripts for the phonons and their sums", "known_error": "In our test of r²SCAN on 31 insulators without moments, mostly simple and all bonded in three dimensions, the mean coefficient near 300 K was typically 9% from the measured one, and nine in ten were within 20%, while the seven whose axes were compared, all uniaxial, were typically 1 × 10⁻⁶/K off along an axis and 4 at worst, which a crystal that expands more may exceed."}, "notes": ["The phonons are frozen waves at 2 special wavevectors, in supercells of up to 48 atoms, with the crystal pulled and pushed by up to 0.8%.", "The modes and the stiffness are kept as at 0 K, so above 300 K a real crystal's coefficient usually rises further than these do.", "The full quasi-harmonic approximation, which lets the crystal soften as it swells and here, as a simplification, takes each frequency as a straight line in the strain, tends to overshoot in insulators.", "The listed modes are at the volume of 0 K, and their Grüneisen parameters are for pressure from all sides. A single mode's is less sure than a group's, above all at a low frequency.", "Left out are defects, melting and other changes of phase, and any anharmonicity beyond the modes' shift with strain.", "The spins are held in their order of 0 K at every temperature, so the change of volume as that order is lost, as in Invar, is left out too, as is their heat capacity.", "Heat's excitation of an ion's low-lying d or f levels isn't calculated, so where such levels are unequally filled the axes can be far off.", "A mean coefficient is over the directions, and at one temperature unless a range is named. The bulk moduli are Reuss's bound. Those at 0 and 300 K are the static lattice's at those temperatures' volumes, so they have only the softening that comes from swelling. The modes are grouped by frequency, and their Grüneisen parameters are weighted by heat capacity. Those, the thermal pressures and any compliances are at the volume of 0 K with zero-point motion, and the mean coefficient is the thermal pressure over three times the modulus there.", "The remaining notes are on the crystal's structure and ground state.", "In our tests on oxides of divalent Mn or Ni, the gap in r²SCAN with a U was mostly too narrow, by up to 1.8 eV.", "r²SCAN+U can choose the wrong magnetic order, or give one to a crystal that really has none."], "caution": "Some of these results are doubtful; see the notes after them.", "values": {"mean_linear_expansion_at_300_K_1e-6_per_K": 9.6, "expansion_by_axis_at_300_K_1e-6_per_K": {"a": 8.0, "b": 8.0, "c": 13.0}, "thermal_pressure_by_axis_at_300_K_MPa_per_K": {"a": 2.5, "b": 2.5, "c": 2.6}, "compliances_at_0_K_per_TPa": {"S11 + S12": 5.65, "S13": -2.32, "S33": 9.28}, "mean_linear_expansion_by_temperature_1e-6_per_K": {"100 K": 5.9, "200 K": 8.5, "300 K": 9.6, "400 K": 10.3, "500 K": 10.7, "700 K": 11.1, "1000 K": 11.4, "1300 K": null}, "mean_linear_expansion_from_300_to_1000_K_1e-6_per_K": 10.9, "fully_quasi_harmonic_expansion_at_300_K_1e-6_per_K": 10.1, "mean_gruneisen_parameter_at_300_K": 1.23, "mean_frequency_by_third_of_the_modes_cm-1": {"lowest": 119, "middle": 324, "highest": 780}, "gruneisen_parameter_by_third_of_the_modes": {"lowest": 1.7, "middle": 1.0, "highest": 0.5}, "part_of_mean_expansion_by_third_of_the_modes_1e-6_per_K": {"lowest": 5.9, "middle": 3.0, "highest": 0.7}, "thermal_pressure_at_300_K_MPa_per_K": 2.6, "zero_point_swelling_percent_of_volume": 0.71, "volume_at_300_K_Å3_per_atom": 14.43, "density_at_300_K_g_per_cm3": 3.82, "static_bulk_modulus_GPa": 91, "bulk_modulus_at_0_K_GPa": 88, "bulk_modulus_at_300_K_GPa": 87, "heat_capacity_at_constant_pressure_at_300_K_J_per_K_mol_atoms": 18.1, "specific_heat_at_300_K_J_per_g_K": 0.546, "calculated_wavevectors": [{"at": "X", "percent_of_zone": 50.0, "modes_as_cm-1_and_gruneisen_parameter": [[53, 2.8], [53, 2.8], [63, 0.5], [63, 0.5], [83, 4.1], [83, 4.1], [94, 3.4], [94, 3.4], [100, 0.8], [100, 0.8], [121, 0.9], [121, 0.9], [132, 1.2], [132, 1.2], [134, 1.6], [134, 1.6], [153, 0.8], [153, 0.8], [158, 1.2], [158, 1.2], [161, 1.6], [161, 1.6], [190, 1.86], [190, 1.86], [214, 0.99], [214, 0.99], [219, 1.97], [219, 1.97], [234, 1.26], [234, 1.26], [242, 1.14], [242, 1.14], [257, 0.73], [257, 0.73], [303, 0.97], [303, 0.97], [316, 0.65], [316, 0.65], [331, 0.87], [331, 0.87], [419, 1.0], [419, 1.0], [444, 0.56], [444, 0.56], [451, 1.12], [451, 1.12], [460, 0.72], [460, 0.72], [496, 0.46], [496, 0.46], [519, 0.41], [519, 0.41], [555, 0.81], [555, 0.81], [585, 0.63], [585, 0.63], [651, 0.52], [651, 0.52], [835, 0.48], [835, 0.48], [894, 0.43], [894, 0.43], [899, 0.48], [899, 0.48], [947, 0.52], [947, 0.52], [986, 0.5], [986, 0.5], [992, 0.5], [992, 0.5], [1016, 0.75], [1016, 0.75]]}, {"at": "R", "percent_of_zone": 50.0, "modes_as_cm-1_and_gruneisen_parameter": [[71, 2.3], [71, 2.3], [77, 1.0], [77, 1.0], [85, 2.9], [85, 2.9], [97, 2.5], [97, 2.5], [102, 0.8], [102, 0.8], [110, 1.1], [110, 1.1], [116, 2.0], [116, 2.0], [125, 1.3], [125, 1.3], [134, 1.1], [134, 1.1], [153, 0.9], [153, 0.9], [160, 1.6], [160, 1.6], [181, 1.96], [181, 1.96], [191, 1.09], [191, 1.09], [219, 1.5], [219, 1.5], [227, 1.56], [227, 1.56], [240, 1.32], [240, 1.32], [257, 0.83], [257, 0.83], [308, 0.94], [308, 0.94], [324, 0.95], [324, 0.95], [338, 0.93], [338, 0.93], [430, 0.76], [430, 0.76], [447, 0.71], [447, 0.71], [454, 0.98], [454, 0.98], [461, 0.71], [461, 0.71], [476, 0.4], [476, 0.4], [507, 0.43], [507, 0.43], [550, 0.78], [550, 0.78], [587, 0.64], [587, 0.64], [650, 0.53], [650, 0.53], [833, 0.52], [833, 0.52], [892, 0.44], [892, 0.44], [904, 0.49], [904, 0.49], [930, 0.47], [930, 0.47], [989, 0.74], [989, 0.74], [1003, 0.57], [1003, 0.57], [1032, 0.47], [1032, 0.47]]}]}, "measured": ["Measured: volume 14.21 Å³/atom (293 K, diffraction)."], "structure": {"cell": {"a": 8.143, "c": 5.157}, "sites": [["Sr", "4e", 0.1665, 0.6665, 0.4938], ["Mn", "2a", 0, 0, 0], ["Si", "4e", 0.3633, 0.8633, 0.0616], ["O", "2c", 0, 0.5, 0.8336], ["O", "4e", 0.3601, 0.8601, 0.7511], ["O", "8f", 0.0784, 0.196, 0.7915]], "relaxed_in": "r²SCAN+U (U = 1.7 eV on Mn)", "starting_structure": "a measured one from the Crystallography Open Database"}, "ground_state": {"method": "r²SCAN+U", "program": "dft", "energy_above_hull_meV_per_atom": 0, "magnetic_order": "antiferromagnetic"}, "notes_on_the_results": {"notes": ["As a check, another set that samples the zone more coarsely (2 special wavevectors, in supercells of up to 48 atoms) gives a mean coefficient of 9.6 × 10⁻⁶/K and a mean Grüneisen parameter of 1.23, both at 300 K. Along an axis the two sets' coefficients differ by up to 0.0 × 10⁻⁶/K. Both sets were chosen by the learned potential PET-OMat, which gives 12.3 × 10⁻⁶/K for the mean coefficient at 300 K, on a structure that the potential relaxed and DFT didn't.", "By 1300 K its length along an axis has changed by over 1.7%, beyond which this first-order theory isn't trusted. At face value, and if the crystal stays solid, its mean coefficient is 11.5 × 10⁻⁶/K at 1300 K, which isn't counted as a result.", "In the coarser set of wavevectors, the Grüneisen parameters of the groups of modes differ by up to 0.03, and their mean frequencies by up to 1%.", "No mode at these wavevectors has a negative Grüneisen parameter.", "In DFT the crystal has no imaginary mode at the wavevectors that were calculated for these numbers, near the volume that zero-point motion gives it. It is stable throughout the zone in the learned potential PET-OMat, on a structure that the potential relaxed and DFT didn't.", "A separate calculation of its harmonic spectrum, by frozen waves, found no imaginary mode at its own wavevectors."]}, "run_times": {"this_property": ["The learned potential PET-OMat, relaxation, and quasi-harmonic phonons in supercells (24-atom unit cell): 4.5 min on 4 vCPUs (AMD EPYC).", "r²SCAN+U single point, 262 runs (spin-polarised): from 10 s (24 atoms, 72 k-points) to 3.2 min (48 atoms, 24 k-points, 528 eV cutoff) on 16 vCPUs, summing to 5.6 h.", "Together these used 90 vCPU-hours."]}}